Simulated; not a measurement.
{"formula": "CoRu", "space_group": "Pmma", "property": "electric field gradients and quadrupole couplings", "method": {"name": "r²SCAN", "program": "dft", "known_error": "In our tests on 74 crystals, none a known magnet or with a U, 83 quadrupole couplings lay typically 10% from the measured ones, but small ones can be far off, and in four salts with nearly degenerate d orbitals Fe's Mössbauer splittings were mostly 1.6 to 3 times too large."}, "notes": ["The gradients are for atoms at rest. Vzz is the tensor's principal value of largest size. A coupling is the size of eQVzz/h, for the isotope's tabulated quadrupole moment Q (Stone, IAEA, INDC(NDS)-0833, 2021).", "The gradients are those of the magnetic state, whose order, uneven filling of the orbitals or slight distortion can give a site a gradient or an asymmetry that the structure's symmetry forbids. Where it makes a site's atoms differ, the largest is given. An NQR line leaves out the hyperfine field of that order, which would split it.", "The remaining notes are on the crystal's structure and ground state.", "r²SCAN puts the magnetic metals Cr, Fe and Co too low in energy beside many of their compounds, so one that has been made can seem unstable, most of all where that element is among its competing phases.", "r²SCAN can give a metal moments that are too large, or that the real one lacks, and can choose the wrong order."], "caution": "Some of these results are doubtful; see the notes after them.", "structure": {"cell": {"a": 4.134, "b": 2.654, "c": 4.422}, "sites": [["Co", "2e", 0.25, 0, 0.1644], ["Ru", "2f", 0.25, 0.5, 0.6747]], "relaxed_in": "r²SCAN", "starting_structure": "an ordered model of a disordered alloy, made by putting other elements into a structure from the Materials Project or the Crystallography Open Database and relaxing it with the learned potential PET-OMat"}, "values": {"sites": {"Co": {"Vzz_1e21_V_per_m2": 1.8, "asymmetry": 0.57, "Vzz_axis": "along b (towards a neighbouring Co)", "isotope": "59Co", "quadrupole_coupling_size_MHz": 18.2, "highest_NQR_line_MHz": 3.78}, "Ru": {"Vzz_1e21_V_per_m2": -1.56, "asymmetry": 0.4, "isotope": "101Ru", "quadrupole_coupling_size_MHz": 17.4, "highest_NQR_line_MHz": 5.06}}}, "ground_state": {"method": "r²SCAN", "program": "dft", "energy_above_hull_meV_per_atom": 183, "magnetic_order": "antiferromagnetic"}, "notes_on_the_results": {"notes": ["By Löwdin's projections, Co's d orbitals hold 7.70 electrons, and dxy + dx²−y² − (dxz + dyz)/2 − dz² is +0.03, with z along the axis of Vzz. These counts move charge from anions to cations, so they compare only between sites with like neighbours, and to about 0.03 electron. A positive imbalance makes Vzz more positive, but uneven p orbitals, which aren't counted, often outweigh it.", "At Ru, a coarser mesh of k-points may change the gradient by up to a quarter, or by 0.04 × 10²¹ V/m² where it is small."]}, "run_times": {"this_property": ["r²SCAN single point with electric field gradients, 2 runs (8 atoms, spin-polarised): 35 s (1,870 k-points) and 43 s (4,116 k-points) on 16 vCPUs (AMD EPYC).", "r²SCAN single point (8 atoms, 2,080 k-points, spin-polarised): 45 s on 16 vCPUs (AMD EPYC).", "Together these used 33 vCPU-minutes."]}}